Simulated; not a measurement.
{"formula": "SnWO4", "space_group": "P2_13", "property": "relaxed structure and formation energy", "method": {"name": "r²SCAN", "program": "our DFT code", "known_error": "On oxides and halides in our tests, it missed measured formation enthalpies by 0.07 eV per atom and volumes by 1% on average. Its competing phases and elements may have used any of our builds. Put on one zero, their energies agreed within 0.13 meV per atom in nine of ten, but about one magnetic run in fifty ended in another state."}, "notes": ["A learned potential took the relaxation's first steps, and DFT finished it. No distortion of lower symmetry was looked for, except any that an order of spins or orbitals brings, so the crystal may be unstable against one.", "The values with spin–orbit coupling rest on a further run, with no atom moved. All the others leave it out. In our tests on six compounds, our DFT code and VASP differed by 0.01 eV per atom on average in the coupling's effect on the formation energy.", "The hull is built from a list of measured and predicted phases of these elements, in the same method. Most of those were relaxed by a learned potential and then loosely by DFT, which in a few left the potential's cell as it was.", "In our tests the cohesive energies of 22 transition metals missed by 0.4 eV per atom on average, and a compound carries its elements' errors in proportion.", "A label such as O1 counts that element's sites, in the structure's order.", "The formation energy is relative to grey Sn, bcc W and O₂ molecules.", "A real form can lie above another if it is made at high pressure or temperature. DFT can also misrank two forms, as r²SCAN puts rutile above anatase, and hcp Co above bcc.", "In a wide-gap oxide of Ti, V, Nb, Ta, Mo or W, the gap in r²SCAN is typically 0 to 15% below the measured edge of absorption, by our tests.", "With spin–orbit coupling a gap in r²SCAN is usually too narrow, so it needn't be nearer the real one than the gap without."], "structure": {"cell": {"a": 7.361}, "sites": [["Sn", "4a", 0.3374, 0.3374, 0.3374], ["W", "4a", 0.6637, 0.6637, 0.6637], ["O", "4a", 0.8017, 0.8017, 0.8017], ["O", "12b", 0.0495, 0.3648, 0.2754]], "relaxed_in": "r²SCAN", "before_relaxation": {"source": "a calculated one from the Open Quantum Materials Database", "space_group": "P2_13", "cell": {"a": 7.229}, "sites": [["Sn", "4a", 0.3496, 0.3496, 0.3496], ["W", "4a", 0.6646, 0.6646, 0.6646], ["O", "4a", 0.808, 0.808, 0.808], ["O", "12b", 0.0507, 0.37, 0.2834]]}}, "values": {"formation_energy_eV_per_atom": -1.997, "energy_above_hull_meV_per_atom": 28, "cohesive_energy_eV_per_atom": 5.76, "band_gap_eV": 3.97, "gap_is_direct": false, "least_direct_gap_eV": 3.99, "density_g_per_cm3": 6.1, "volume_Å3_per_atom": 16.62, "magnetic_order": "none", "formation_energy_with_spin_orbit_eV_per_atom": -1.983, "band_gap_with_spin_orbit_eV": 3.8, "least_direct_gap_with_spin_orbit_eV": 3.8, "dimensions_of_bonding": 3, "is_polar": false, "nearest_neighbours_Å": {"W–O": 1.76, "Sn–O": 2.18}, "neighbours": {"Sn": "6 O (3 at 2.18 and 3 at 2.86 Å) [SnO₃ trigonal pyramid]", "W": "4 O (1 at 1.76 and 3 at 1.78 Å) [WO₄ tetrahedron]", "O1": "1 W at 1.76 Å and 3 Sn at 2.86 Å", "O2": "1 W at 1.78 Å and 1 Sn at 2.18 Å (W–O–Sn 160°)"}, "shortest_distances_of_other_pairs_Å": {"Sn–W": 3.89}, "lowest_mixture_of_other_formulas": [{"formula": "W17O47", "space_group": "P2/m", "share_of_atoms": 0.627, "formation_energy_eV_per_atom": -2.307, "structure_is_from": "the Materials Project"}, {"formula": "SnO2", "space_group": "P4_2/mnm", "share_of_atoms": 0.309, "formation_energy_eV_per_atom": -1.869, "structure_is_from": "the Materials Project"}, {"formula": "Sn", "share_of_atoms": 0.064}], "energy_above_that_mixture_meV_per_atom": 28}, "measured": ["Measured: band gap 2.6 eV (β, cubic).", "Measured on SnWO4 (phase not stated): formation enthalpy -1163 kJ/mol (298 K).", "Measured on SnWO4 (phase not stated): formation enthalpy -1163 kJ/mol, or -2.009 eV/atom (298 K).", "Measured: optical gap 2.91 eV (β, powder, microcubes).", "Measured on SnWO4 (Pnna): volume 13.65 Å³/atom (diffraction)."], "notes_on_the_results": {"notes": ["Through its 6 O, Sn shares corners with 6 Sn (Sn–O–Sn 106°) and 6 W. Through its 4 O, W shares corners with 6 Sn.", "Another structure of this formula, a measured one (COD 9007595) in space group Pnna, lies 26 meV per atom below the crystal. That structure has a formation energy of −2.023 eV per atom and 13.8 Å³ per atom, and is listed with 24 atoms in its primitive cell. On its own mesh of k-points, that structure's gap is 1.6 eV in r²SCAN.", "The relaxed crystal is itself among the listed phases, one from the Materials Project, and the Materials Project or the COD lists a sample in its space group.", "No moments survive from a start with parallel spins.", "The band gap is indirect, from a point near k = (0.32, 0, 0) to a point near k = (0.33, 0.25, 0). At their nearest, the two edges' k-points lie 0.21 Å⁻¹ apart. The least direct gap lies at a point near k = (0.37, 0.03, 0). Here k is in the reciprocal axes of the conventional cell."]}, "run_times": {"relaxation_and_ground_state": ["The learned potential PET-MAD, first guess at the structure, which DFT may not use (24 atoms): 18 s on 4 vCPUs (AMD EPYC).", "Our DFT code, r²SCAN single point, 3 runs (24 atoms): from 9 s (3×3×3 k-mesh) to 20 s (32 k-points, spin-polarised) on 4 vCPUs, summing to 48 s.", "Our DFT code, r²SCAN relaxation (24 atoms, 32 k-points, 6 steps): 16 s on 4 vCPUs (AMD EPYC).", "Our DFT code, r²SCAN single point with band energies, 2 runs (24 atoms, 3×3×3 k-mesh): 14 s (bands at 10 k-points) and 21 s (bands at 17 k-points) on 4 vCPUs (AMD EPYC).", "Our DFT code, r²SCAN single point with band energies (24 atoms, 3×3×3 k-mesh, bands at 24 k-points): 11 s on 16 vCPUs (AMD EPYC).", "Our DFT code, r²SCAN+SOC single point with band energies, 3 runs (24 atoms, 3×3×3 k-mesh): from 16 s (with a search for the band edges over many further k-points) to 25 s (bands at 13 k-points) on 16 vCPUs (AMD EPYC), summing to 60 s.", "Together these used 27 vCPU-minutes."]}}